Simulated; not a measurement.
{"material": "amorphous SrO on Si", "family": "amorphous insulators on silicon, germanium and other cubic channels", "design": {"channel": "Si", "host": "Sr", "guest": null, "share": 0.1, "nitrogen": 0}, "what": "one periodic stack of amorphous SrO and Si(001), with two interfaces", "formula": "Sr55O71Si88", "method": "A stack is periodic, with two abrupt interfaces on Si(001), and has no native oxide, interlayer, hydrogen or fixed charge. The insulator has just enough extra anions to take the electrons of the faces' cut bonds. The insulator was melted and quenched between the faces by the learned potential PET-MAD, with every mass set to 25 u, under restraints that keep the channel whole, its back bonds free of anions, the anions apart and the film unpolarised. Then r²SCAN relaxed it for up to about eight steps at one k-point, with the channel's inner planes held, and lined up the two sides by the potentials at their atoms. The insulator's edges are medians over 6 cells of the glass alone, which PET-MAD quenched and r²SCAN relaxed. They are from PBE0 with 1/ε∞ of exact exchange, in one snapshot of PET-MAD's zero-point and 300 K vibrations. The channel's edges are HSE06's at r²SCAN's lattice, with the valence edge raised as spin–orbit coupling raises r²SCAN's. The code is our DFT code, but for the channel's lattice and spin–orbit shift and the glass's ε∞, which are VASP's.", "check_against_measurements": {"summary": "This method failed its check, against internal photoemission from one group on 12 channels and photoemission from seven groups on silicon. Between channels, a change in the insulator's conduction edge over the channel's valence edge was 0.68 eV off (root mean square), where 0.5 was allowed and predicting no change gives 0.70. A change of insulator was 0.69 eV off for electrons, against 0.64, and 0.87 for holes, against 0.92. Without silica, both were about twice as far off as predicting no change. Against internal photoemission, the conduction edges of insulators other than silica lay 0.5 eV too low on silicon, on average, and 0.5 eV too high on germanium. Barriers for holes were 0.7 eV too high on average, and Al₂O₃'s and HfO₂'s on silicon 0.9 to 2.3 eV too high. Nine of the alloy channels weren't compared, SiGe among them. The channel's gap, which the barrier for electrons subtracts, is unchecked, as are the density, the permittivity and the bonds.", "properties": {}}, "caveats": ["The potential feels no long-range field, and it sets where the ions near the interface end up, and so the interface's dipole. Melting eight pairs again in r²SCAN moved their mean barriers by up to 0.7 eV, and the standard errors leave that out.", "A stack has a gap if r²SCAN gives it over 0.3 eV at its one k-point. The others are averaged in, and the mean is unsound if they are the majority.", "By our own rule, a cell is partly crystallised if its cations' strongest Bragg peak is over half a perfect crystal's. Glassy ones have 0.15 to 0.4 of it, and some lie between.", "The hybrid's gaps of these glasses can miss those of real films by about 2 eV either way. Silica's is 9.9 eV against a measured 8.9 (Afanas'ev and Stesmans, 2000)."], "this_stack": {"electron_barrier_ev": 0.927, "hole_barrier_ev": 2.081, "r2scan_gap_at_one_k_point_ev": 0.153}, "mean_of_all_stacks": {"electron_barrier_ev": 0.735, "hole_barrier_ev": 2.273, "percent_with_a_gap": 80.0}, "partly_crystallised": false, "strongest_bragg_peak_of_the_cations": 0.242, "mean_atom_of_the_channel_faces": {"bonds_to_insulator_anions": 2.062, "bonds_to_insulator_cations": 0.0, "bonds_along_the_face": 0.0, "share_with_under_four_bonds": 0.0}, "largest_force_left_ev_angstrom": 0.151, "quench_ps": 14.1, "structure_from_learned_potential": {"lattice_angstrom": [[10.88, 0.0, 0.0], [0.0, 10.88, 0.0], [0.0, 0.0, 36.473]], "sites_fractional": [["Si", 0.0229, 0.0236, 0.3744], ["Si", 0.2383, 0.2317, 0.3749], ["Si", 0.004, 0.529, 0.372], ["Si", 0.2318, 0.726, 0.3743], ["Si", 0.5247, 0.022, 0.374], ["Si", 0.7413, 0.2316, 0.3774], ["Si", 0.5296, 0.5103, 0.3702], ["Si", 0.7303, 0.7351, 0.3677], ["Si", 0.1205, 0.3746, 0.3392], ["Si", 0.3785, 0.1263, 0.337], ["Si", 0.1297, 0.8766, 0.3378], ["Si", 0.3767, 0.6205, 0.337], ["Si", 0.6365, 0.368, 0.3358], ["Si", 0.8779, 0.1259, 0.3372], ["Si", 0.6223, 0.8809, 0.3343], ["Si", 0.8752, 0.6318, 0.3316], ["Si", 0.9999, 0.2518, 0.2994], ["Si", 0.2537, 0.0003, 0.2993], ["Si", 0.0049, 0.7573, 0.2977], ["Si", 0.2477, 0.4973, 0.2998], ["Si", 0.5018, 0.2511, 0.2988], ["Si", 0.7536, 0.0021, 0.2985], ["Si", 0.4969, 0.7504, 0.2987], ["Si", 0.7518, 0.4983, 0.2974], ["Si", 0.125, 0.125, 0.261], ["Si", 0.375, 0.375, 0.261], ["Si", 0.125, 0.625, 0.261], ["Si", 0.375, 0.875, 0.261], ["Si", 0.625, 0.125, 0.261], ["Si", 0.875, 0.375, 0.261], ["Si", 0.625, 0.625, 0.261], ["Si", 0.875, 0.875, 0.261], ["Si", 0.0, 0.0, 0.2237], ["Si", 0.25, 0.25, 0.2237], ["Si", 0.0, 0.5, 0.2237], ["Si", 0.25, 0.75, 0.2237], ["Si", 0.5, 0.0, 0.2237], ["Si", 0.75, 0.25, 0.2237], ["Si", 0.5, 0.5, 0.2237], ["Si", 0.75, 0.75, 0.2237], ["Si", 0.125, 0.375, 0.1864], ["Si", 0.375, 0.125, 0.1864], ["Si", 0.125, 0.875, 0.1864], ["Si", 0.375, 0.625, 0.1864], ["Si", 0.625, 0.375, 0.1864], ["Si", 0.875, 0.125, 0.1864], ["Si", 0.625, 0.875, 0.1864], ["Si", 0.875, 0.625, 0.1864], ["Si", 0.0, 0.25, 0.1491], ["Si", 0.25, 0.0, 0.1491], ["Si", 0.0, 0.75, 0.1491], ["Si", 0.25, 0.5, 0.1491], ["Si", 0.5, 0.25, 0.1491], ["Si", 0.75, 0.0, 0.1491], ["Si", 0.5, 0.75, 0.1491], ["Si", 0.75, 0.5, 0.1491], ["Si", 0.125, 0.125, 0.1119], ["Si", 0.375, 0.375, 0.1119], ["Si", 0.125, 0.625, 0.1119], ["Si", 0.375, 0.875, 0.1119], ["Si", 0.625, 0.125, 0.1119], ["Si", 0.875, 0.375, 0.1119], ["Si", 0.625, 0.625, 0.1119], ["Si", 0.875, 0.875, 0.1119], ["Si", 0.9956, 0.0053, 0.0748], ["Si", 0.2492, 0.2517, 0.0745], ["Si", 0.0008, 0.4972, 0.0745], ["Si", 0.251, 0.7494, 0.0732], ["Si", 0.4974, 0.0024, 0.0741], ["Si", 0.7447, 0.256, 0.0735], ["Si", 0.4995, 0.5017, 0.0745], ["Si", 0.752, 0.75, 0.0742], ["Si", 0.1264, 0.377, 0.036], ["Si", 0.3798, 0.1347, 0.0363], ["Si", 0.1271, 0.8843, 0.0379], ["Si", 0.3811, 0.6263, 0.035], ["Si", 0.6174, 0.3793, 0.035], ["Si", 0.8725, 0.1349, 0.0366], ["Si", 0.6235, 0.8768, 0.0378], ["Si", 0.869, 0.611, 0.0372], ["Si", 0.019, 0.2349, 0.999], ["Si", 0.2344, 0.0309, 0.0022], ["Si", 0.9938, 0.8063, 0.9925], ["Si", 0.2694, 0.4816, 0.9989], ["Si", 0.4764, 0.2788, 0.9968], ["Si", 0.7598, 0.9916, 0.0024], ["Si", 0.5304, 0.7351, 0.9974], ["Si", 0.7255, 0.519, 0.9986], ["O", 0.2582, 0.7544, 0.417], ["Sr", 0.5513, 0.5299, 0.5268], ["O", 0.2967, 0.4097, 0.6537], ["O", 0.7848, 0.6623, 0.7281], ["O", 0.8793, 0.8079, 0.485], ["Sr", 0.7267, 0.31, 0.6231], ["Sr", 0.2874, 0.0551, 0.8423], ["Sr", 0.9449, 0.3814, 0.4581], ["O", 0.2932, 0.2707, 0.4141], ["O", 0.3814, 0.9799, 0.5817], ["O", 0.1609, 0.3886, 0.4762], ["O", 0.4984, 0.699, 0.8297], ["Sr", 0.0024, 0.5953, 0.7663], ["Sr", 0.4226, 0.4226, 0.7876], ["O", 0.3511, 0.3041, 0.737], ["O", 0.4686, 0.9573, 0.8783], ["O", 0.3149, 0.9601, 0.7838], ["Sr", 0.1689, 0.9767, 0.733], ["O", 0.8618, 0.711, 0.8086], ["O", 0.9373, 0.5304, 0.4115], ["O", 0.4612, 0.9546, 0.6969], ["O", 0.072, 0.7795, 0.7355], ["Sr", 0.4163, 0.5786, 0.6285], ["O", 0.4917, 0.9704, 0.4141], ["Sr", 0.2575, 0.7588, 0.9671], ["O", 0.5326, 0.7896, 0.6328], ["O", 0.0245, 0.4025, 0.7235], ["O", 0.3688, 0.3781, 0.9858], ["Sr", 0.082, 0.4658, 0.6269], ["O", 0.8655, 0.8842, 0.9908], ["Sr", 0.5264, 0.1506, 0.5622], ["Sr", 0.9823, 0.7785, 0.8596], ["Sr", 0.7945, 0.2551, 0.7686], ["O", 0.6568, 0.4027, 0.8045], ["Sr", 0.1627, 0.716, 0.5741], ["O", 0.6341, 0.0546, 0.4897], ["O", 0.0576, 0.5207, 0.5607], ["Sr", 0.0571, 0.0303, 0.9294], ["Sr", 0.6207, 0.0037, 0.6539], ["O", 0.7372, 0.2623, 0.7013], ["Sr", 0.819, 0.4884, 0.6925], ["O", 0.6953, 0.102, 0.8079], ["Sr", 0.3281, 0.8968, 0.6452], ["Sr", 0.7509, 0.2541, 0.945], ["Sr", 0.5819, 0.2409, 0.8465], ["O", 0.3346, 0.2756, 0.8334], ["Sr", 0.3079, 0.4997, 0.4378], ["O", 0.7672, 0.2634, 0.8814], ["O", 0.0049, 0.5584, 0.8821], ["Sr", 0.4313, 0.7468, 0.8848], ["Sr", 0.2562, 0.4144, 0.5353], ["O", 0.0857, 0.0068, 0.8677], ["Sr", 0.287, 0.2035, 0.6315], ["O", 0.7771, 0.4765, 0.4933], ["Sr", 0.1329, 0.2754, 0.7712], ["Sr", 0.987, 0.7613, 0.4316], ["O", 0.9248, 0.5968, 0.646], ["Sr", 0.0022, 0.5034, 0.9452], ["Sr", 0.7206, 0.2545, 0.5013], ["O", 0.7092, 0.022, 0.9612], ["O", 0.7536, 0.1969, 0.565], ["O", 0.5315, 0.228, 0.9589], ["Sr", 0.2491, 0.4887, 0.7138], ["Sr", 0.1279, 0.1519, 0.4562], ["O", 0.129, 0.1282, 0.3855], ["O", 0.5047, 0.4609, 0.4109], ["Sr", 0.1599, 0.4298, 0.8481], ["Sr", 0.3392, 0.7323, 0.7824], ["O", 0.2122, 0.7061, 0.6375], ["Sr", 0.5697, 0.7438, 0.7063], ["O", 0.1905, 0.2399, 0.5721], ["O", 0.4801, 0.6443, 0.4748], ["O", 0.6232, 0.8536, 0.7647], ["O", 0.2903, 0.0363, 0.4821], ["Sr", 0.739, 0.6939, 0.6243], ["Sr", 0.8645, 0.981, 0.525], ["O", 0.486, 0.7888, 0.9567], ["O", 0.6343, 0.1237, 0.3857], ["Sr", 0.0175, 0.7726, 0.6705], ["Sr", 0.8333, 0.4506, 0.8511], ["Sr", 0.6703, 0.59, 0.4436], ["O", 0.7936, 0.265, 0.4174], ["O", 0.5263, 0.1981, 0.63], ["O", 0.7731, 0.7769, 0.4083], ["O", 0.0406, 0.8087, 0.9502], ["O", 0.6263, 0.5005, 0.652], ["Sr", 0.7513, 0.814, 0.9346], ["Sr", 0.8731, 0.637, 0.529], ["Sr", 0.3959, 0.846, 0.459], ["O", 0.8121, 0.8971, 0.8806], ["O", 0.2085, 0.5279, 0.7906], ["O", 0.1239, 0.6196, 0.3802], ["O", 0.9459, 0.1755, 0.4978], ["Sr", 0.6444, 0.8971, 0.8324], ["O", 0.6298, 0.6244, 0.3766], ["Sr", 0.9759, 0.0347, 0.6185], ["O", 0.1179, 0.1212, 0.9915], ["Sr", 0.9762, 0.2936, 0.5575], ["Sr", 0.8954, 0.1178, 0.8466], ["O", 0.958, 0.6635, 0.0013], ["Sr", 0.6601, 0.6286, 0.7848], ["Sr", 0.7464, 0.9826, 0.4368], ["O", 0.9731, 0.9787, 0.4139], ["O", 0.9801, 0.3261, 0.819], ["O", 0.9507, 0.2728, 0.6276], ["Sr", 0.8486, 0.8599, 0.7542], ["O", 0.2719, 0.9819, 0.961], ["O", 0.4434, 0.5988, 0.7391], ["Sr", 0.4993, 0.0352, 0.7554], ["O", 0.787, 0.4706, 0.9611], ["O", 0.0395, 0.9173, 0.5653], ["Sr", 0.4521, 0.1682, 0.4607], ["O", 0.213, 0.5462, 0.9626], ["Sr", 0.5144, 0.3335, 0.6877], ["Sr", 0.5032, 0.7991, 0.5661], ["Sr", 0.9634, 0.2052, 0.6921], ["O", 0.4865, 0.3123, 0.5162], ["O", 0.1428, 0.0345, 0.6635], ["O", 0.6405, 0.6393, 0.9845], ["O", 0.8302, 0.9105, 0.6511], ["O", 0.9945, 0.106, 0.7519], ["O", 0.9785, 0.2675, 0.9572], ["Sr", 0.486, 0.0216, 0.9416], ["O", 0.6888, 0.6778, 0.5607], ["Sr", 0.2134, 0.041, 0.5444], ["O", 0.3708, 0.6132, 0.5635]]}, "structure_after_r2scan": {"lattice_angstrom": [[10.88, 0.0, 0.0], [0.0, 10.88, 0.0], [0.0, 0.0, 36.473]], "sites_fractional": [["Si", 0.0207, 0.0192, 0.3735], ["Si", 0.2378, 0.2226, 0.3724], ["Si", 0.0083, 0.524, 0.3709], ["Si", 0.2323, 0.7285, 0.3737], ["Si", 0.5195, 0.02, 0.371], ["Si", 0.7371, 0.23, 0.3743], ["Si", 0.5244, 0.5206, 0.376], ["Si", 0.7296, 0.7335, 0.3696], ["Si", 0.1234, 0.3723, 0.3382], ["Si", 0.3761, 0.1233, 0.3341], ["Si", 0.1271, 0.8749, 0.337], ["Si", 0.3796, 0.6238, 0.3375], ["Si", 0.6285, 0.377, 0.3386], ["Si", 0.8756, 0.123, 0.3361], ["Si", 0.6226, 0.876, 0.3341], ["Si", 0.872, 0.6279, 0.3328], ["Si", 0.9999, 0.2498, 0.2989], ["Si", 0.2504, 0.9977, 0.298], ["Si", 0.0014, 0.7536, 0.2979], ["Si", 0.2502, 0.4989, 0.2998], ["Si", 0.5026, 0.254, 0.299], ["Si", 0.7518, 0.9993, 0.2979], ["Si", 0.4974, 0.7493, 0.2981], ["Si", 0.7484, 0.497, 0.298], ["Si", 0.125, 0.125, 0.261], ["Si", 0.375, 0.375, 0.261], ["Si", 0.125, 0.625, 0.261], ["Si", 0.375, 0.875, 0.261], ["Si", 0.625, 0.125, 0.261], ["Si", 0.875, 0.375, 0.261], ["Si", 0.625, 0.625, 0.261], ["Si", 0.875, 0.875, 0.261], ["Si", 0.0, 0.0, 0.2237], ["Si", 0.25, 0.25, 0.2237], ["Si", 0.0, 0.5, 0.2237], ["Si", 0.25, 0.75, 0.2237], ["Si", 0.5, 0.0, 0.2237], ["Si", 0.75, 0.25, 0.2237], ["Si", 0.5, 0.5, 0.2237], ["Si", 0.75, 0.75, 0.2237], ["Si", 0.125, 0.375, 0.1864], ["Si", 0.375, 0.125, 0.1864], ["Si", 0.125, 0.875, 0.1864], ["Si", 0.375, 0.625, 0.1864], ["Si", 0.625, 0.375, 0.1864], ["Si", 0.875, 0.125, 0.1864], ["Si", 0.625, 0.875, 0.1864], ["Si", 0.875, 0.625, 0.1864], ["Si", 0.0, 0.25, 0.1491], ["Si", 0.25, 0.0, 0.1491], ["Si", 0.0, 0.75, 0.1491], ["Si", 0.25, 0.5, 0.1491], ["Si", 0.5, 0.25, 0.1491], ["Si", 0.75, 0.0, 0.1491], ["Si", 0.5, 0.75, 0.1491], ["Si", 0.75, 0.5, 0.1491], ["Si", 0.125, 0.125, 0.1119], ["Si", 0.375, 0.375, 0.1119], ["Si", 0.125, 0.625, 0.1119], ["Si", 0.375, 0.875, 0.1119], ["Si", 0.625, 0.125, 0.1119], ["Si", 0.875, 0.375, 0.1119], ["Si", 0.625, 0.625, 0.1119], ["Si", 0.875, 0.875, 0.1119], ["Si", 0.9962, 0.0029, 0.0747], ["Si", 0.2495, 0.2492, 0.0748], ["Si", 0.0006, 0.497, 0.0749], ["Si", 0.2513, 0.7486, 0.0733], ["Si", 0.4987, 0.0008, 0.074], ["Si", 0.7455, 0.2544, 0.0737], ["Si", 0.4981, 0.5023, 0.0745], ["Si", 0.7531, 0.7488, 0.0744], ["Si", 0.1235, 0.3724, 0.0373], ["Si", 0.3754, 0.1274, 0.0367], ["Si", 0.1241, 0.8768, 0.038], ["Si", 0.3771, 0.6264, 0.0348], ["Si", 0.6125, 0.3733, 0.0364], ["Si", 0.872, 0.1309, 0.0371], ["Si", 0.6238, 0.873, 0.038], ["Si", 0.8644, 0.6061, 0.0381], ["Si", 0.0193, 0.2291, 0.9992], ["Si", 0.2309, 0.0205, 0.0023], ["Si", 0.9941, 0.7971, 0.9928], ["Si", 0.2645, 0.4782, 0.0007], ["Si", 0.4706, 0.2736, 0.9982], ["Si", 0.7619, 0.9859, 0.0024], ["Si", 0.5271, 0.7328, 0.9978], ["Si", 0.72, 0.5122, 0.0], ["O", 0.2517, 0.7542, 0.417], ["Sr", 0.5536, 0.4947, 0.5235], ["O", 0.2932, 0.3703, 0.653], ["O", 0.7768, 0.6177, 0.7253], ["O", 0.8732, 0.7534, 0.4845], ["Sr", 0.7192, 0.2613, 0.6233], ["Sr", 0.275, 0.0225, 0.8398], ["Sr", 0.9283, 0.3614, 0.457], ["O", 0.2963, 0.255, 0.4118], ["O", 0.3734, 0.9279, 0.5757], ["O", 0.151, 0.3567, 0.4736], ["O", 0.507, 0.6799, 0.8254], ["Sr", 0.9912, 0.5643, 0.7627], ["Sr", 0.4157, 0.381, 0.7866], ["O", 0.3464, 0.2647, 0.7354], ["O", 0.4739, 0.9684, 0.8755], ["O", 0.3058, 0.92, 0.7815], ["Sr", 0.1677, 0.9366, 0.7288], ["O", 0.8513, 0.7, 0.8041], ["O", 0.957, 0.5168, 0.4125], ["O", 0.4381, 0.9168, 0.6947], ["O", 0.0634, 0.7414, 0.7297], ["Sr", 0.4131, 0.5367, 0.6249], ["O", 0.4861, 0.9726, 0.4114], ["Sr", 0.2595, 0.7434, 0.9552], ["O", 0.5219, 0.7469, 0.6332], ["O", 0.0182, 0.3675, 0.7204], ["O", 0.3655, 0.3756, 0.9873], ["Sr", 0.0808, 0.4339, 0.6266], ["O", 0.8715, 0.885, 0.99], ["Sr", 0.5125, 0.1058, 0.5618], ["Sr", 0.9781, 0.7474, 0.8572], ["Sr", 0.7894, 0.2188, 0.7664], ["O", 0.6483, 0.364, 0.8016], ["Sr", 0.1648, 0.674, 0.5697], ["O", 0.6375, 0.0367, 0.4844], ["O", 0.0582, 0.4772, 0.5596], ["Sr", 0.0566, 0.014, 0.929], ["Sr", 0.6088, 0.9606, 0.6537], ["O", 0.7331, 0.22, 0.6961], ["Sr", 0.8143, 0.4465, 0.6895], ["O", 0.6967, 0.0666, 0.8054], ["Sr", 0.3213, 0.8532, 0.6401], ["Sr", 0.7452, 0.2457, 0.945], ["Sr", 0.5723, 0.1828, 0.8461], ["O", 0.3077, 0.2419, 0.8289], ["Sr", 0.2582, 0.4683, 0.4278], ["O", 0.7531, 0.2301, 0.8813], ["O", 0.9833, 0.5282, 0.8794], ["Sr", 0.4524, 0.7477, 0.8803], ["Sr", 0.2565, 0.3727, 0.5328], ["O", 0.0765, 0.9919, 0.868], ["Sr", 0.2734, 0.1638, 0.631], ["O", 0.7689, 0.4514, 0.4948], ["Sr", 0.1265, 0.24, 0.7704], ["Sr", 0.9938, 0.7549, 0.431], ["O", 0.9174, 0.5592, 0.6431], ["Sr", 0.9945, 0.495, 0.9434], ["Sr", 0.7175, 0.2243, 0.5059], ["O", 0.7067, 0.0176, 0.962], ["O", 0.7497, 0.1342, 0.5661], ["O", 0.5273, 0.2221, 0.9607], ["Sr", 0.2443, 0.4524, 0.7139], ["Sr", 0.1235, 0.1335, 0.4548], ["O", 0.1245, 0.1264, 0.3833], ["O", 0.4751, 0.4776, 0.4152], ["Sr", 0.146, 0.4035, 0.8456], ["Sr", 0.3303, 0.6938, 0.7838], ["O", 0.2051, 0.6599, 0.6326], ["Sr", 0.5542, 0.7061, 0.7044], ["O", 0.1905, 0.1971, 0.5696], ["O", 0.5168, 0.6876, 0.4897], ["O", 0.623, 0.8244, 0.7572], ["O", 0.2897, 0.0228, 0.4813], ["Sr", 0.7252, 0.6518, 0.6253], ["Sr", 0.8518, 0.945, 0.5207], ["O", 0.4905, 0.7881, 0.9571], ["O", 0.626, 0.1257, 0.3812], ["Sr", 0.0138, 0.7377, 0.6652], ["Sr", 0.8153, 0.4127, 0.849], ["Sr", 0.6949, 0.6362, 0.4548], ["O", 0.7919, 0.2462, 0.4151], ["O", 0.5124, 0.151, 0.6283], ["O", 0.7837, 0.7887, 0.4074], ["O", 0.0418, 0.7949, 0.9508], ["O", 0.6183, 0.4539, 0.6494], ["Sr", 0.7467, 0.8039, 0.9349], ["Sr", 0.8753, 0.5982, 0.5336], ["Sr", 0.4029, 0.8427, 0.4573], ["O", 0.8092, 0.8663, 0.8794], ["O", 0.1969, 0.4918, 0.7869], ["O", 0.1271, 0.6177, 0.3776], ["O", 0.9372, 0.145, 0.4961], ["Sr", 0.6685, 0.8539, 0.8243], ["O", 0.6305, 0.628, 0.3848], ["Sr", 0.9562, 0.9951, 0.6148], ["O", 0.1212, 0.1193, 0.9908], ["Sr", 0.9796, 0.2552, 0.5575], ["Sr", 0.8876, 0.0873, 0.8463], ["O", 0.9456, 0.658, 0.0013], ["Sr", 0.652, 0.5906, 0.7805], ["Sr", 0.7506, 0.0036, 0.4299], ["O", 0.979, 0.9753, 0.4142], ["O", 0.9638, 0.2922, 0.8162], ["O", 0.948, 0.2354, 0.625], ["Sr", 0.8435, 0.8257, 0.7451], ["O", 0.2705, 0.9701, 0.9618], ["O", 0.4381, 0.5614, 0.7397], ["Sr", 0.4871, 0.9967, 0.7529], ["O", 0.7811, 0.4628, 0.9627], ["O", 0.0256, 0.8756, 0.5615], ["Sr", 0.4502, 0.157, 0.459], ["O", 0.2001, 0.5378, 0.9652], ["Sr", 0.5039, 0.2924, 0.6855], ["Sr", 0.5016, 0.7531, 0.5568], ["Sr", 0.9613, 0.1677, 0.6898], ["O", 0.4854, 0.278, 0.5174], ["O", 0.1308, 0.9902, 0.6583], ["O", 0.6363, 0.6331, 0.9866], ["O", 0.8195, 0.8707, 0.6511], ["O", 0.9952, 0.0698, 0.7483], ["O", 0.9732, 0.264, 0.9583], ["Sr", 0.4812, 0.0178, 0.9399], ["O", 0.6844, 0.6276, 0.5624], ["Sr", 0.2036, 0.9994, 0.5417], ["O", 0.365, 0.5659, 0.5596]]}, "definitions": "The barrier for holes is the channel's valence edge less the insulator's, and that for electrons is the insulator's conduction edge less the channel's. By our own rule, the glass's valence edge passes over one filled level for every 20 anions, which in oxides usually puts it 0.2 to 0.7 eV under the highest, and with nitrogen can put it further. Its conduction edge passes over up to as many empty levels that are spread over fewer than ten atoms.", "run_times": ["r²SCAN and HSE06 on the channel's crystal in our DFT code (8 atoms): 26 s on 16 vCPUs (Intel Xeon).", "melt, quench and vibrations of the glass with PET-MAD, 6 runs (100 atoms): 852 to 1,405 s each on 4 vCPUs (AMD EPYC, Intel Xeon).", "r²SCAN relaxation of the glass in our DFT code, 6 runs (100 atoms): 129 to 1,080 s each on 16 vCPUs (AMD EPYC, Intel Xeon).", "levels of the glass in our DFT code, once with HSE06 and twice with dielectric-dependent PBE0, 6 runs (100 atoms): 289 to 394 s each on 16 vCPUs (AMD EPYC, Intel Xeon).", "melt and quench of the insulator on the channel with PET-MAD, 10 runs (214 atoms): 529 to 1,007 s each on 16 vCPUs (Intel Xeon).", "r²SCAN relaxation of the stack in our DFT code, 10 runs (214 atoms): 139 to 491 s each on 16 vCPUs (AMD EPYC, Intel Xeon)."]}